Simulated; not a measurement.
{"formula": "MgInSb", "space_group": "Pnma", "property": "Mössbauer parameters", "of": {"nucleus": "121Sb"}, "method": {"name": "r²SCAN+rVV10", "program": "dft", "known_error": "In our tests its isomer shifts missed 16 measured ones by 0.5 mm/s on average, and its quadrupole couplings missed 83 measured ones of various elements, three of them Sb's, by 10% in the median."}, "notes": ["The parameters are for atoms at rest. Velocities are for the γ ray of 37.13 keV. The coupling is eQVzz, for the ground level's tabulated quadrupole moment Q of −543 mb (Stone, IAEA, INDC(NDS)-0833, 2021).", "The isomer shift is against InSb, from the density at the nucleus by a straight line that is fitted to the measured shifts of 16 sites. In our tests that line put InSb itself at +0.47 mm/s, and not at zero. How well it ranks similar crystals hasn't been tested.", "Spin–orbit coupling is left out, which can move the gradients at and beside In and Sb. In our tests it moved some heavy elements' by next to nothing, and Bi's in Bi₂Se₃ by over half."], "caution": "The crystal's structure or ground state is in some doubt; see the notes after the results.", "values": {"sites": {"Sb": {"isomer_shift_mm_per_s": 0.72, "quadrupole_coupling_mm_per_s": 4.28, "Vzz_1e21_V_per_m2": -9.77, "asymmetry": 0.68, "Vzz_axis": "towards a neighbouring Mg"}}}, "structure": {"cell": {"a": 9.258, "b": 4.748, "c": 7.586}, "sites": [["Mg", "4c", 0.1295, 0.25, 0.0726], ["In", "4c", 0.0554, 0.25, 0.6145], ["Sb", "4c", 0.3204, 0.25, 0.3654]], "relaxed_in": "r²SCAN+rVV10", "starting_structure": "a calculated one from the Alexandria database"}, "ground_state": {"method": "r²SCAN+rVV10", "program": "dft", "energy_above_hull_meV_per_atom": 65, "magnetic_order": "none"}, "notes_on_the_results": {"notes": ["By Löwdin's projections, Sb's valence shell holds 1.68 s and 4.30 p electrons, of which the p orbital along the axis of Vzz holds 1.59 electrons, and the two across it 1.36 each on average. These counts move charge from anions to cations, so they compare only between sites with like neighbours, and to about 0.03 electron. In our tests such counts followed large changes of a gradient, but not always those of about 10%. In a few test crystals an s electron was worth about −19 mm/s of shift, and a p electron +1.", "The remaining notes are on the crystal's structure and ground state.", "In r²SCAN+rVV10, a gap as narrow as this crystal's is often half the real one, or less."]}, "run_times": {"this_property": ["r²SCAN+rVV10 single point with electric field gradients (12 atoms, 120 k-points): 23 s on 4 vCPUs (AMD EPYC).", "r²SCAN+rVV10 single point (12 atoms, 120 k-points): 26 s on 4 vCPUs (AMD EPYC).", "Together these used 3.3 vCPU-minutes."]}}